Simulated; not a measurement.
{"formula": "Tl2PaW3O12", "space_group": "R-3m", "property": "relaxed structure and formation energy", "method": {"name": "r²SCAN", "program": "dft", "known_error": "On compounds of Pa to Cm in our tests, with or without rVV10, it missed over 50 measured formation enthalpies by 0.07 to 0.08 eV per atom and 147 volumes by 2.2% on average. Its competing phases and elements may have used any of our builds. Put on one zero, their energies agreed within 0.13 meV per atom in nine of ten, but about one magnetic run in fifty ended in another state."}, "notes": ["A learned potential took the relaxation's first steps, and DFT finished it. No distortion of lower symmetry was looked for, except any that an order of spins or orbitals brings, so the crystal may be unstable against one.", "The values with spin–orbit coupling rest on a further run, with no atom moved. All the others leave it out. With Pa to Cm we haven't tested the coupling's effect on the formation energy against measurement, and it can differ much between functionals and between programs.", "The hull is built from a list of measured and predicted phases of these elements, in the same method. Most of those were relaxed by a learned potential and then loosely by DFT, which in a few left the potential's cell as it was.", "In our tests the cohesive energies of 22 transition metals missed by 0.4 eV per atom on average, and a compound carries its elements' errors in proportion.", "In our tests the cohesive energies of Th to Cm missed by up to 1 eV per atom.", "Without spin–orbit coupling, which lowers free atoms of Tl, Pb, Bi and Po, the cohesive energy is too high.", "The states at the Fermi level are averaged over about 0.1 eV.", "A label such as O1 counts that element's sites, in the structure's order.", "Our list of phases has no other structure of this formula, so none was compared.", "Few compounds of Pa have been made, so a missing competing phase is likelier than usual.", "Protactinium has no stable isotope, so this crystal is radioactive."], "structure": {"cell": {"a": 7.343, "c": 18.991}, "sites": [["Tl", "6c", 0, 0, 0.3361], ["Pa", "3a", 0, 0, 0], ["W", "9d", 0.5, 0, 0.5], ["O", "18h", 0.1203, 0.8797, 0.1791], ["O", "18h", 0.1402, 0.8598, 0.9336]], "relaxed_in": "r²SCAN", "before_relaxation": {"source": "a calculated one from the Alexandria database", "space_group": "R-3m", "cell": {"a": 7.469, "c": 19.27}, "sites": [["Tl", "6c", 0, 0, 0.334], ["Pa", "3a", 0, 0, 0], ["W", "9d", 0.5, 0, 0.5], ["O", "18h", 0.1216, 0.8784, 0.1803], ["O", "18h", 0.1374, 0.8626, 0.9338]]}}, "values": {"formation_energy_eV_per_atom": -2.365, "energy_above_hull_meV_per_atom": 52, "cohesive_energy_eV_per_atom": 6.17, "band_gap_eV": 0.0, "states_at_fermi_level_per_eV_per_atom": 0.27, "unenhanced_sommerfeld_coefficient_mJ_per_K2_per_mol_of_atoms": 0.63, "density_g_per_cm3": 7.77, "volume_Å3_per_atom": 16.42, "magnetic_order": "none", "formation_energy_with_spin_orbit_eV_per_atom": -2.344, "band_gap_with_spin_orbit_eV": 0.0, "states_at_fermi_level_with_spin_orbit_per_eV_per_atom": 0.3, "dimensions_of_bonding": 3, "is_polar": false, "nearest_neighbours_Å": {"W–O": 1.91, "Pa–O": 2.18, "Tl–O": 2.79}, "neighbours": {"Tl": "3 O at 2.79 Å [TlO₃ trigonal pyramid]", "Pa": "6 O at 2.18 Å [PaO₆ octahedron]", "W": "6 O (4 at 1.91 and 2 at 1.93 Å) [WO₆ octahedron]", "O1": "2 W at 1.91 Å (148° apart)", "O2": "1 W at 1.93 Å, 1 Pa at 2.18 Å and 1 Tl at 2.79 Å"}, "shortest_distances_of_other_pairs_Å": {"W–W": 3.67, "Pa–W": 3.81, "Tl–W": 3.85}, "lowest_mixture_of_other_formulas": [{"formula": "TlW3O9", "space_group": "P6mm", "share_of_atoms": 0.481, "formation_energy_eV_per_atom": -2.199, "structure_is_from": "the Materials Project"}, {"formula": "Tl2W2O7", "space_group": "P2_1/c", "share_of_atoms": 0.306, "formation_energy_eV_per_atom": -1.999, "structure_is_by_analogy": true}, {"formula": "Pa2O5", "space_group": "R-3m", "share_of_atoms": 0.194, "formation_energy_eV_per_atom": -3.848, "structure_is_from": "our own calculations"}, {"formula": "Tl", "share_of_atoms": 0.018}], "energy_above_that_mixture_meV_per_atom": 52}, "notes_on_the_results": {"notes": ["Through its 3 O, Tl shares corners with 3 Pa and 3 W. Through its 6 O, Pa shares corners with 6 Tl and 6 W. Through its 6 O, W shares corners with 2 Tl, 2 Pa and 4 W (W–O–W 148°).", "The formation energy is relative to hcp Tl, tetragonal Pa, bcc W and O₂ molecules.", "No lower state came from starting with parallel or opposed spins.", "Its Fermi level lies about 0.3 eV above a gap of about 2.2 eV, with 1 electron between them for every 18 atoms."]}, "run_times": {"relaxation_and_ground_state": ["The learned potential PET-MAD, first guess at the structure, which DFT may not use (18 atoms): 21 s on 4 vCPUs (AMD EPYC).", "r²SCAN single point, 5 runs (18 atoms): from 8 s (98 k-points, light settings) to 22 s (3×3×3 k-mesh, spin-polarised) on 4 vCPUs, summing to 61 s.", "r²SCAN single point, 5 runs (spin-polarised, light settings): from 12 s (18 atoms, 98 k-points) to 1.7 min (36 atoms, 64 k-points) on 16 vCPUs, summing to 3.9 min.", "r²SCAN relaxation, 2 runs (18 atoms): 14 s (5×5×5 k-mesh, 6 steps) and 14 s (7×7×7 k-mesh, 4 steps) on 16 vCPUs (Intel Xeon).", "r²SCAN single point with band energies (18 atoms, 196 k-points, bands at 101 k-points): 12 s on 16 vCPUs (Intel Xeon).", "r²SCAN single point with density of states (18 atoms, 4×4×4 k-mesh, 8×8×8 k-mesh for the density of states): 12 s on 16 vCPUs (Intel Xeon).", "r²SCAN+SOC single point with density of states (18 atoms, 4×4×4 k-mesh, 8×8×8 k-mesh for the density of states): 42 s on 16 vCPUs (Intel Xeon).", "Together these used 92 vCPU-minutes."]}}